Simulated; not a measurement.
{"formula": "KZnBr3·2H2O", "space_group": "P2_1/c", "property": "infrared spectrum", "method": {"name": "r²SCAN, from the harmonic vibrations at Γ and the Born charges", "program": "dft", "known_error": "In our tests of r²SCAN on 200 measured infrared and Raman lines of 41 crystals, half of the frequencies were within 1.6% and nine in ten within 7%, soft ones worst, but no intensity was compared with a measurement."}, "notes": ["By symmetry, the optical modes are 33Ag + 33Bg, seen in Raman spectra alone; and 32Au + 31Bu, seen in infrared spectra alone.", "Only a few kinds of bond are examined in naming a mode's motion, so it may also stretch others.", "The lines are at their harmonic, transverse frequencies. Stability away from Γ wasn't calculated. Intensities are areas, averaged over directions and for a mole of the formula as it's written. A relative one has the largest as 100, and is null where symmetry forbids the line. Brackets give the direction of the field that is absorbed. Only the main shares of the kinetic energy are given.", "Harmonic stretches of bonds to H lie several per cent above the real ones.", "The remaining notes are on the crystal's structure and ground state.", "The gap in r²SCAN is typically 20 to 30% too narrow, by our tests."], "caution": "Some of these results are doubtful; see the notes after them.", "values": {"infrared_active_lines": 63, "strongest_line_cm-1": 3101, "its_intensity_km_per_mol": 1141, "total_intensity_km_per_mol": 5875, "highest_polar_longitudinal_frequency_cm-1": 3746, "lines": [{"frequency_cm-1": 22, "symmetry": "Au (∥ b)", "relative_intensity": 0, "raman_active": false, "kinetic_energy": "Br 55%, K 16%"}, {"frequency_cm-1": 30, "symmetry": "Bg", "relative_intensity": null, "raman_active": true, "kinetic_energy": "Br 65%, Zn 22%"}, {"frequency_cm-1": 34, "symmetry": "Ag", "relative_intensity": null, "raman_active": true, "kinetic_energy": "Br 59%, Zn 18%"}, {"frequency_cm-1": 35, "symmetry": "Ag", "relative_intensity": null, "raman_active": true, "kinetic_energy": "Br 63%, Zn 16%"}, {"frequency_cm-1": 36, "symmetry": "Bg", "relative_intensity": null, "raman_active": true, "kinetic_energy": "Br 59%"}, {"frequency_cm-1": 38, "symmetry": "Au (∥ b)", "relative_intensity": 0, "raman_active": false, "kinetic_energy": "Br 70%, Zn 21%"}, {"frequency_cm-1": 39, "symmetry": "Ag", "relative_intensity": null, "raman_active": true, "kinetic_energy": "Br 71%, Zn 17%"}, {"frequency_cm-1": 42, "symmetry": "Bu (⊥ b)", "relative_intensity": 0, "raman_active": false, "kinetic_energy": "Br 68%"}, {"frequency_cm-1": 43, "symmetry": "Au (∥ b)", "relative_intensity": 0, "raman_active": false, "kinetic_energy": "Br 79%"}, {"frequency_cm-1": 45, "symmetry": "Au (∥ b)", "relative_intensity": 0, "raman_active": false, "kinetic_energy": "Br 95%"}, {"frequency_cm-1": 46, "symmetry": "Ag", "relative_intensity": null, "raman_active": true, "kinetic_energy": "Br 84%"}, {"frequency_cm-1": 48, "symmetry": "Bg", "relative_intensity": null, "raman_active": true, "kinetic_energy": "Br 85%"}, {"frequency_cm-1": 49, "symmetry": "Bu (⊥ b)", "relative_intensity": 0, "raman_active": false, "kinetic_energy": "Br 94%"}, {"frequency_cm-1": 51, "symmetry": "Bg", "relative_intensity": null, "raman_active": true, "kinetic_energy": "Br 81%"}, {"frequency_cm-1": 53, "symmetry": "Bu (⊥ b)", "relative_intensity": 0, "raman_active": false, "kinetic_energy": "Br 85%"}, {"frequency_cm-1": 53, "symmetry": "Au (∥ b)", "relative_intensity": 0, "raman_active": false, "kinetic_energy": "Br 91%"}, {"frequency_cm-1": 53, "symmetry": "Bu (⊥ b)", "relative_intensity": 0, "raman_active": false, "kinetic_energy": "Br 78%"}, {"frequency_cm-1": 54, "symmetry": "Ag", "relative_intensity": null, "raman_active": true, "kinetic_energy": "Br 80%"}, {"frequency_cm-1": 54, "symmetry": "Bg", "relative_intensity": null, "raman_active": true, "kinetic_energy": "Br 64%, K 17%"}, {"frequency_cm-1": 57, "symmetry": "Bg", "relative_intensity": null, "raman_active": true, "kinetic_energy": "Br 85%"}, {"frequency_cm-1": 57, "symmetry": "Ag", "relative_intensity": null, "raman_active": true, "kinetic_energy": "Br 76%, K 16%"}, {"frequency_cm-1": 65, "symmetry": "Bu (⊥ b)", "relative_intensity": 0, "raman_active": false, "kinetic_energy": "Br 60%, K 29%"}, {"frequency_cm-1": 66, "symmetry": "Ag", "relative_intensity": null, "raman_active": true, "kinetic_energy": "Br 50%, K 21%, O 19%"}, {"frequency_cm-1": 67, "symmetry": "Au (∥ b)", "relative_intensity": 0, "raman_active": false, "kinetic_energy": "Br 53%, K 21%"}, {"frequency_cm-1": 73, "symmetry": "Bg", "relative_intensity": null, "raman_active": true, "kinetic_energy": "Br 65%, K 20%"}, {"frequency_cm-1": 76, "symmetry": "Au (∥ b)", "relative_intensity": 0, "raman_active": false, "kinetic_energy": "Br 67%"}, {"frequency_cm-1": 77, "symmetry": "Ag", "relative_intensity": null, "raman_active": true, "kinetic_energy": "Br 41%, K 36%, Zn 16%"}, {"frequency_cm-1": 79, "symmetry": "Bg", "relative_intensity": null, "raman_active": true, "kinetic_energy": "Br 68%"}, {"frequency_cm-1": 79, "symmetry": "Bu (⊥ b)", "relative_intensity": 0, "raman_active": false, "kinetic_energy": "Br 57%, K 18%, Zn 16%"}, {"frequency_cm-1": 80, "symmetry": "Ag", "relative_intensity": null, "raman_active": true, "kinetic_energy": "Br 45%, Zn 18%, K 17%"}, {"frequency_cm-1": 82, "symmetry": "Bu (⊥ b)", "relative_intensity": 0, "raman_active": false, "kinetic_energy": "Br 38%, Zn 33%"}, {"frequency_cm-1": 86, "symmetry": "Bu (⊥ b)", "relative_intensity": 6, "raman_active": false, "kinetic_energy": "K 41%, Br 32%, O 20%"}, {"frequency_cm-1": 87, "symmetry": "Au (∥ b)", "relative_intensity": 0, "raman_active": false, "kinetic_energy": "K 29%, Br 28%, Zn 24%"}, {"frequency_cm-1": 88, "symmetry": "Ag", "relative_intensity": null, "raman_active": true, "kinetic_energy": "Br 58%, K 32%"}, {"frequency_cm-1": 89, "symmetry": "Au (∥ b)", "relative_intensity": 4, "raman_active": false, "kinetic_energy": "Br 45%, K 44%"}, {"frequency_cm-1": 92, "symmetry": "Bg", "relative_intensity": null, "raman_active": true, "kinetic_energy": "K 52%, Br 24%, O 17%"}, {"frequency_cm-1": 93, "symmetry": "Bu (⊥ b)", "relative_intensity": 0, "raman_active": false, "kinetic_energy": "K 46%, Br 37%"}, {"frequency_cm-1": 95, "symmetry": "Bg", "relative_intensity": null, "raman_active": true, "kinetic_energy": "Br 31%, Zn 22%, K 20%"}, {"frequency_cm-1": 95, "symmetry": "Ag", "relative_intensity": null, "raman_active": true, "kinetic_energy": "K 54%, Br 35%"}, {"frequency_cm-1": 96, "symmetry": "Bg", "relative_intensity": null, "raman_active": true, "kinetic_energy": "Br 50%, K 34%"}, {"frequency_cm-1": 97, "symmetry": "Au (∥ b)", "relative_intensity": 0, "raman_active": false, "kinetic_energy": "Br 43%, K 37%, Zn 16%"}, {"frequency_cm-1": 99, "symmetry": "Bu (⊥ b)", "relative_intensity": 0, "raman_active": false, "kinetic_energy": "K 35%, O 25%, Br 22%"}, {"frequency_cm-1": 102, "symmetry": "Bu (⊥ b)", "relative_intensity": 7, "raman_active": false, "kinetic_energy": "O 38%, K 24%, Br 19%"}, {"frequency_cm-1": 104, "symmetry": "Bg", "relative_intensity": null, "raman_active": true, "kinetic_energy": "O 36%, Br 26%, H 15%"}, {"frequency_cm-1": 105, "symmetry": "Ag", "relative_intensity": null, "raman_active": true, "kinetic_energy": "K 45%, Br 35%"}, {"frequency_cm-1": 105, "symmetry": "Au (∥ b)", "relative_intensity": 0, "raman_active": false, "kinetic_energy": "O 50%, H 22%, Br 16%", "motion": "shifts H₂O groups"}, {"frequency_cm-1": 108, "symmetry": "Ag", "relative_intensity": null, "raman_active": true, "kinetic_energy": "O 40%, Br 22%, H 20%"}, {"frequency_cm-1": 109, "symmetry": "Bg", "relative_intensity": null, "raman_active": true, "kinetic_energy": "K 56%, Br 25%"}, {"frequency_cm-1": 109, "symmetry": "Au (∥ b)", "relative_intensity": 0, "raman_active": false, "kinetic_energy": "K 69%, Br 18%"}, {"frequency_cm-1": 115, "symmetry": "Bg", "relative_intensity": null, "raman_active": true, "kinetic_energy": "O 59%, K 18%", "motion": "shifts H₂O groups"}, {"frequency_cm-1": 119, "symmetry": "Ag", "relative_intensity": null, "raman_active": true, "kinetic_energy": "O 65%", "motion": "shifts H₂O groups"}, {"frequency_cm-1": 120, "symmetry": "Au (∥ b)", "relative_intensity": 0, "raman_active": false, "kinetic_energy": "O 57%", "motion": "shifts H₂O groups"}, {"frequency_cm-1": 128, "symmetry": "Bu (⊥ b)", "relative_intensity": 0, "raman_active": false, "kinetic_energy": "O 50%, Br 19%", "motion": "shifts H₂O groups"}, {"frequency_cm-1": 174, "symmetry": "Au (∥ b)", "relative_intensity": 0, "raman_active": false, "kinetic_energy": "O 69%", "motion": "shifts H₂O groups"}, {"frequency_cm-1": 175, "symmetry": "Bg", "relative_intensity": null, "raman_active": true, "kinetic_energy": "O 62%", "motion": "shifts H₂O groups"}, {"frequency_cm-1": 178, "symmetry": "Ag", "relative_intensity": null, "raman_active": true, "kinetic_energy": "O 62%", "motion": "shifts H₂O groups"}, {"frequency_cm-1": 179, "symmetry": "Bu (⊥ b)", "relative_intensity": 2, "raman_active": false, "kinetic_energy": "O 72%", "motion": "shifts H₂O groups"}, {"frequency_cm-1": 184, "symmetry": "Au (∥ b)", "relative_intensity": 0, "raman_active": false, "kinetic_energy": "Br 45%, O 36%"}, {"frequency_cm-1": 186, "symmetry": "Bg", "relative_intensity": null, "raman_active": true, "kinetic_energy": "O 60%, Br 16%", "motion": "shifts H₂O groups"}, {"frequency_cm-1": 186, "symmetry": "Bu (⊥ b)", "relative_intensity": 0, "raman_active": false, "kinetic_energy": "O 62%, K 22%", "motion": "shifts H₂O groups"}, {"frequency_cm-1": 187, "symmetry": "Ag", "relative_intensity": null, "raman_active": true, "kinetic_energy": "O 63%, K 22%", "motion": "shifts H₂O groups"}, {"frequency_cm-1": 187, "symmetry": "Ag", "relative_intensity": null, "raman_active": true, "kinetic_energy": "Br 65%, O 17%, Zn 15%"}, {"frequency_cm-1": 189, "symmetry": "Bu (⊥ b)", "relative_intensity": 0, "raman_active": false, "kinetic_energy": "Br 75%, Zn 17%"}, {"frequency_cm-1": 191, "symmetry": "Au (∥ b)", "relative_intensity": 0, "raman_active": false, "kinetic_energy": "O 38%, Br 36%"}, {"frequency_cm-1": 191, "symmetry": "Bg", "relative_intensity": null, "raman_active": true, "kinetic_energy": "Br 54%, O 21%"}, {"frequency_cm-1": 212, "symmetry": "Ag", "relative_intensity": null, "raman_active": true, "kinetic_energy": "Zn 53%, Br 42%"}, {"frequency_cm-1": 216, "symmetry": "Au (∥ b)", "relative_intensity": 4, "raman_active": false, "kinetic_energy": "Zn 54%, Br 43%"}, {"frequency_cm-1": 216, "symmetry": "Bg", "relative_intensity": null, "raman_active": true, "kinetic_energy": "Zn 58%, Br 37%"}, {"frequency_cm-1": 223, "symmetry": "Bu (⊥ b)", "relative_intensity": 7, "raman_active": false, "kinetic_energy": "Zn 56%, Br 37%"}, {"frequency_cm-1": 229, "symmetry": "Ag", "relative_intensity": null, "raman_active": true, "kinetic_energy": "Zn 60%, Br 38%"}, {"frequency_cm-1": 230, "symmetry": "Au (∥ b)", "relative_intensity": 0, "raman_active": false, "kinetic_energy": "Zn 56%, Br 39%"}, {"frequency_cm-1": 230, "symmetry": "Bu (⊥ b)", "relative_intensity": 8, "raman_active": false, "kinetic_energy": "Zn 57%, Br 39%"}, {"frequency_cm-1": 231, "symmetry": "Bg", "relative_intensity": null, "raman_active": true, "kinetic_energy": "Zn 59%, Br 38%"}, {"frequency_cm-1": 253, "symmetry": "Bu (⊥ b)", "relative_intensity": 2, "raman_active": false, "kinetic_energy": "O 70%, H 21%", "motion": "shifts H₂O groups"}, {"frequency_cm-1": 254, "symmetry": "Ag", "relative_intensity": null, "raman_active": true, "kinetic_energy": "O 74%, H 21%", "motion": "shifts H₂O groups"}, {"frequency_cm-1": 256, "symmetry": "Au (∥ b)", "relative_intensity": 3, "raman_active": false, "kinetic_energy": "O 75%, H 19%", "motion": "shifts H₂O groups"}, {"frequency_cm-1": 264, "symmetry": "Bg", "relative_intensity": null, "raman_active": true, "kinetic_energy": "O 74%, H 18%", "motion": "shifts H₂O groups"}, {"frequency_cm-1": 305, "symmetry": "Bu (⊥ b)", "relative_intensity": 13, "raman_active": false, "kinetic_energy": "H 66%, O 33%", "motion": "turns H₂O groups"}, {"frequency_cm-1": 308, "symmetry": "Ag", "relative_intensity": null, "raman_active": true, "kinetic_energy": "H 67%, O 32%", "motion": "turns H₂O groups"}, {"frequency_cm-1": 314, "symmetry": "Bg", "relative_intensity": null, "raman_active": true, "kinetic_energy": "H 64%, O 31%", "motion": "turns H₂O groups"}, {"frequency_cm-1": 316, "symmetry": "Au (∥ b)", "relative_intensity": 0, "raman_active": false, "kinetic_energy": "H 65%, O 32%", "motion": "turns H₂O groups"}, {"frequency_cm-1": 380, "symmetry": "Bu (⊥ b)", "relative_intensity": 1, "raman_active": false, "kinetic_energy": "O 69%, H 20%", "motion": "shifts H₂O groups"}, {"frequency_cm-1": 382, "symmetry": "Ag", "relative_intensity": null, "raman_active": true, "kinetic_energy": "O 73%", "motion": "shifts H₂O groups"}, {"frequency_cm-1": 383, "symmetry": "Au (∥ b)", "relative_intensity": 0, "raman_active": false, "kinetic_energy": "H 87%", "motion": "turns H₂O groups"}, {"frequency_cm-1": 385, "symmetry": "Bg", "relative_intensity": null, "raman_active": true, "kinetic_energy": "H 92%", "motion": "turns H₂O groups"}, {"frequency_cm-1": 388, "symmetry": "Bg", "relative_intensity": null, "raman_active": true, "kinetic_energy": "O 76%", "motion": "shifts H₂O groups"}, {"frequency_cm-1": 393, "symmetry": "Au (∥ b)", "relative_intensity": 0, "raman_active": false, "kinetic_energy": "O 70%, H 17%", "motion": "shifts H₂O groups"}, {"frequency_cm-1": 414, "symmetry": "Ag", "relative_intensity": null, "raman_active": true, "kinetic_energy": "H 89%", "motion": "turns H₂O groups"}, {"frequency_cm-1": 428, "symmetry": "Bu (⊥ b)", "relative_intensity": 22, "raman_active": false, "kinetic_energy": "H 86%", "motion": "turns H₂O groups"}, {"frequency_cm-1": 488, "symmetry": "Ag", "relative_intensity": null, "raman_active": true, "kinetic_energy": "H 85%", "motion": "turns H₂O groups"}, {"frequency_cm-1": 489, "symmetry": "Bu (⊥ b)", "relative_intensity": 41, "raman_active": false, "kinetic_energy": "H 86%", "motion": "turns H₂O groups"}, {"frequency_cm-1": 490, "symmetry": "Bg", "relative_intensity": null, "raman_active": true, "kinetic_energy": "H 84%", "motion": "turns H₂O groups"}, {"frequency_cm-1": 492, "symmetry": "Au (∥ b)", "relative_intensity": 0, "raman_active": false, "kinetic_energy": "H 85%", "motion": "turns H₂O groups"}, {"frequency_cm-1": 534, "symmetry": "Bu (⊥ b)", "relative_intensity": 15, "raman_active": false, "kinetic_energy": "H 90%", "motion": "turns H₂O groups"}, {"frequency_cm-1": 538, "symmetry": "Ag", "relative_intensity": null, "raman_active": true, "kinetic_energy": "H 91%", "motion": "turns H₂O groups"}, {"frequency_cm-1": 553, "symmetry": "Bg", "relative_intensity": null, "raman_active": true, "kinetic_energy": "H 93%", "motion": "turns H₂O groups"}, {"frequency_cm-1": 591, "symmetry": "Au (∥ b)", "relative_intensity": 0, "raman_active": false, "kinetic_energy": "H 94%", "motion": "turns H₂O groups"}, {"frequency_cm-1": 722, "symmetry": "Au (∥ b)", "relative_intensity": 21, "raman_active": false, "kinetic_energy": "H 91%", "motion": "turns H₂O groups"}, {"frequency_cm-1": 727, "symmetry": "Ag", "relative_intensity": null, "raman_active": true, "kinetic_energy": "H 91%", "motion": "turns H₂O groups"}, {"frequency_cm-1": 732, "symmetry": "Bu (⊥ b)", "relative_intensity": 2, "raman_active": false, "kinetic_energy": "H 91%", "motion": "turns H₂O groups"}, {"frequency_cm-1": 743, "symmetry": "Bg", "relative_intensity": null, "raman_active": true, "kinetic_energy": "H 92%", "motion": "turns H₂O groups"}, {"frequency_cm-1": 925, "symmetry": "Ag", "relative_intensity": null, "raman_active": true, "kinetic_energy": "H 96%", "motion": "turns H₂O groups"}, {"frequency_cm-1": 925, "symmetry": "Bu (⊥ b)", "relative_intensity": 16, "raman_active": false, "kinetic_energy": "H 96%", "motion": "turns H₂O groups"}, {"frequency_cm-1": 931, "symmetry": "Au (∥ b)", "relative_intensity": 8, "raman_active": false, "kinetic_energy": "H 96%", "motion": "turns H₂O groups"}, {"frequency_cm-1": 938, "symmetry": "Bg", "relative_intensity": null, "raman_active": true, "kinetic_energy": "H 96%", "motion": "turns H₂O groups"}, {"frequency_cm-1": 1608, "symmetry": "Ag", "relative_intensity": null, "raman_active": true, "kinetic_energy": "H 93%", "motion": "bends H₂O groups"}, {"frequency_cm-1": 1608, "symmetry": "Au (∥ b)", "relative_intensity": 12, "raman_active": false, "kinetic_energy": "H 93%", "motion": "bends H₂O groups"}, {"frequency_cm-1": 1612, "symmetry": "Bg", "relative_intensity": null, "raman_active": true, "kinetic_energy": "H 93%", "motion": "bends H₂O groups"}, {"frequency_cm-1": 1614, "symmetry": "Bu (⊥ b)", "relative_intensity": 0, "raman_active": false, "kinetic_energy": "H 93%", "motion": "bends H₂O groups"}, {"frequency_cm-1": 1638, "symmetry": "Au (∥ b)", "relative_intensity": 0, "raman_active": false, "kinetic_energy": "H 94%", "motion": "bends H₂O groups"}, {"frequency_cm-1": 1639, "symmetry": "Bg", "relative_intensity": null, "raman_active": true, "kinetic_energy": "H 94%", "motion": "bends H₂O groups"}, {"frequency_cm-1": 1639, "symmetry": "Ag", "relative_intensity": null, "raman_active": true, "kinetic_energy": "H 94%", "motion": "bends H₂O groups"}, {"frequency_cm-1": 1641, "symmetry": "Bu (⊥ b)", "relative_intensity": 14, "raman_active": false, "kinetic_energy": "H 94%", "motion": "bends H₂O groups"}, {"frequency_cm-1": 3096, "symmetry": "Ag", "relative_intensity": null, "raman_active": true, "kinetic_energy": "H 94%", "motion": "stretches O–H"}, {"frequency_cm-1": 3098, "symmetry": "Bu (⊥ b)", "relative_intensity": 89, "raman_active": false, "kinetic_energy": "H 94%", "motion": "stretches O–H"}, {"frequency_cm-1": 3101, "symmetry": "Au (∥ b)", "relative_intensity": 100, "raman_active": false, "kinetic_energy": "H 94%", "motion": "stretches O–H"}, {"frequency_cm-1": 3119, "symmetry": "Bg", "relative_intensity": null, "raman_active": true, "kinetic_energy": "H 94%", "motion": "stretches O–H"}, {"frequency_cm-1": 3656, "symmetry": "Ag", "relative_intensity": null, "raman_active": true, "kinetic_energy": "H 94%", "motion": "stretches O–H"}, {"frequency_cm-1": 3657, "symmetry": "Bu (⊥ b)", "relative_intensity": 38, "raman_active": false, "kinetic_energy": "H 95%", "motion": "stretches O–H"}, {"frequency_cm-1": 3660, "symmetry": "Bg", "relative_intensity": null, "raman_active": true, "kinetic_energy": "H 94%", "motion": "stretches O–H"}, {"frequency_cm-1": 3662, "symmetry": "Au (∥ b)", "relative_intensity": 7, "raman_active": false, "kinetic_energy": "H 94%", "motion": "stretches O–H"}, {"frequency_cm-1": 3674, "symmetry": "Au (∥ b)", "relative_intensity": 10, "raman_active": false, "kinetic_energy": "H 96%", "motion": "stretches O–H symmetrically"}, {"frequency_cm-1": 3676, "symmetry": "Bg", "relative_intensity": null, "raman_active": true, "kinetic_energy": "H 96%", "motion": "stretches O–H symmetrically"}, {"frequency_cm-1": 3676, "symmetry": "Ag", "relative_intensity": null, "raman_active": true, "kinetic_energy": "H 96%", "motion": "stretches O–H symmetrically"}, {"frequency_cm-1": 3678, "symmetry": "Bu (⊥ b)", "relative_intensity": 7, "raman_active": false, "kinetic_energy": "H 96%", "motion": "stretches O–H symmetrically"}, {"frequency_cm-1": 3740, "symmetry": "Au (∥ b)", "relative_intensity": 0, "raman_active": false, "kinetic_energy": "H 93%", "motion": "stretches O–H antisymmetrically"}, {"frequency_cm-1": 3740, "symmetry": "Bu (⊥ b)", "relative_intensity": 46, "raman_active": false, "kinetic_energy": "H 93%", "motion": "stretches O–H antisymmetrically"}, {"frequency_cm-1": 3740, "symmetry": "Bg", "relative_intensity": null, "raman_active": true, "kinetic_energy": "H 93%", "motion": "stretches O–H antisymmetrically"}, {"frequency_cm-1": 3740, "symmetry": "Ag", "relative_intensity": null, "raman_active": true, "kinetic_energy": "H 93%", "motion": "stretches O–H antisymmetrically"}]}, "structure": {"cell": {"a": 6.663, "b": 12.352, "c": 11.109, "beta": 116.49}, "sites": [["K", "4e", 0.2322, 0.1708, 0.4955], ["Zn", "4e", 0.502, 0.0743, 0.2422], ["O", "4e", 0.0777, 0.6855, 0.6813], ["O", "4e", 0.4009, 0.6879, 0.3531], ["H", "4e", -0.0018, 0.6383, 0.7149], ["H", "4e", 0.1457, 0.6373, 0.6411], ["H", "4e", 0.2739, 0.7353, 0.2936], ["H", "4e", 0.3632, 0.6584, 0.4215], ["Br", "4e", 0.1139, 0.107, 0.1698], ["Br", "4e", 0.2719, 0.6029, 0.0228], ["Br", "4e", 0.4266, 0.0996, 0.8267]], "relaxed_in": "r²SCAN", "starting_structure": "a calculated one from the Materials Project"}, "ground_state": {"method": "r²SCAN", "program": "dft", "energy_above_hull_meV_per_atom": 0, "magnetic_order": "none"}, "notes_on_the_results": {"notes": ["The second strongest line, at 3098 cm⁻¹, is 89% as strong as the strongest, so a small error could make them change places.", "The Born charges, as means over directions and each element's atoms, are 1.20 for K, 1.85 for Zn, −1.17 for O, 0.57 for H and −1.00 for Br. A line's dipole needn't follow from the mean Born charges, since their principal values run from −1.63 to −0.84 for O, from 0.33 to 1.45 for H and from −1.44 to −0.72 for Br.", "The lowest vibration at Γ, at 22 cm⁻¹, is too near zero to tell whether the crystal would distort."]}, "run_times": {"this_property": ["r²SCAN DFPT Γ-point phonons, permittivity and Born charges with their ground state (44 atoms, 12 k-points, further k-points of its own for the field's response): 3.1 min on 16 vCPUs (Intel Xeon)."]}}